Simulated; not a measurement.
{"formula": "Ti3Au4Al", "space_group": "I4/mmm", "property": "a calculation that gave no result", "of": {"calculation": "magnetocrystalline anisotropy", "settings": {"functional": "r2SCAN", "self-consistent": false}}, "method": {"name": "magnetocrystalline anisotropy, for the crystal as relaxed in r²SCAN", "program": "dft"}, "notes": ["The remaining notes are on the crystal's structure and ground state.", "r²SCAN can give a metal moments that are too large, or that the real one lacks, and can choose the wrong order."], "structure": {"cell": {"a": 4.416, "c": 13.8}, "sites": [["Ti", "2a", 0, 0, 0], ["Ti", "4e", 0, 0, 0.2553], ["Au", "8g", 0, 0.5, 0.1168], ["Al", "2b", 0, 0, 0.5]], "relaxed_in": "r²SCAN", "starting_structure": "a calculated one from the Alexandria database"}, "ground_state": {"method": "r²SCAN", "program": "dft", "energy_above_hull_meV_per_atom": 58, "magnetic_order": "ferromagnetic"}, "notes_on_the_results": {"notes": ["The anisotropy is not settled, since the spins' response to spin–orbit coupling could not be solved."]}, "run_times": {"this_calculation": ["r²SCAN single point with force-theorem magnetic anisotropy, stopped by an error (8 atoms, 432 k-points, spin-polarised): 21 s on 16 vCPUs (AMD EPYC)."]}}